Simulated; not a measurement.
{"property": "adsorption energy", "adsorbate": "CoCp2", "adsorbate_name": "bis(cyclopentadienyl)cobalt", "adsorbate_formula": "C10H10Co", "surface": "TiN(111), with a full layer of NH in the places of the next N", "series": ["Adsorption of compounds of Co on TiN(111), with a full layer of NH in the places of the next N, changing the ligands", "Adsorption of the compounds MCp2 on TiN(111), with a full layer of NH in the places of the next N, changing the central atom M", "Adsorption of CoCp2 on NHx-ended nitrides, changing the nitride", "Adsorption of CoCp2 on TiN(111), changing how the surface is ended"], "definition": "The energy of the slab with one adsorbate, less those of the relaxed clean slab and the free adsorbate, so that a negative one means binding. It has no zero-point, thermal or spin–orbit term.", "method": "Plane-wave PAW DFT, with a dipole correction and Gaussian smearing of 0.2 eV, extrapolated to none. r²SCAN+rVV10 relaxed the slabs at a cutoff of 570 eV with a shifted 2×2 mesh, and their energies are single points with a shifted 3×3 mesh. rev-vdW-DF2 and vdW-DF2 each relaxed the lowest structure and its references again, with no search of its own (so a looser form may be lower in it) and with the slab scaled to its own lattice, at 510 eV (570 for vdW-DF2). The free adsorbate is in a box, at Γ with 0.01 eV of smearing, relaxed from a conformer that the learned potential OrbMol chose. The DFT code's cutoffs are the middle of a smooth edge, and its single points have its search for lower electronic states. Its runs with the adsorbate are spin-polarised, with a free moment.", "slab": "The slab was cut from the bulk crystal, with 7 atomic layers, of which 4 are Ti. The lowest 3 are held at the bulk's places. A held layer of O covers its back. Its cell has 48 Ti, 48 N, 12 H and 12 O, and one adsorbate on one side, which is 1.08 per nm².", "search": "The learned potential PET-MAD with D3 and another learned potential proposed poses from 240 starts and 48 further moves. DFT took a few steps in 15 trials, and went on to relax 5. The search was for the whole molecule, and didn't look for its reactions, whose products may lie much lower. A further search with PET-MAD, from 80 more starts, let the molecule's ligands slip on its metal, and DFT's trials include its best whole poses. Starts were put in contact, so a barrier may lie between the gas and a structure here.", "known_errors": "This sort of face wasn't checked against measurements. On others r²SCAN+rVV10 mostly bound small adsorbates too strongly, with mean errors of 23% for atoms, radicals and CO on bare metals, 31% for other molecules there and 41% on bare conducting compounds. Against the RPA on its own structures, on Cu, Ru, Mo and TiN, r²SCAN+rVV10 bound molecules more strongly by 0.42 eV on average (44%, in 38 cases), and atoms and radicals by 0.45 eV (12%, in 17). rev-vdW-DF2 did so by 21% and 13%. In 70 random cases, two searches that were at least as thorough as this one differed by over 0.05 eV in five (by up to 1.2 eV, or about 50%), and in a sixth only one of them found a minimum with the molecule whole. So a lower structure is missed in a few per cent or more. In 25 cases, 1.3 to 2 times the area moved the energy by 0.02 eV on average (1%), and 0.19 at most. On ten metallic faces two more held layers moved CO's and O's energies by 0.06 eV on average (2%), and by 0.13 at most.", "notes": ["The full, ordered layer is an idealised ending."], "adsorption_energy_eV": {"r²SCAN+rVV10": -0.6, "rev-vdW-DF2": -0.48, "vdW-DF2": -0.5}, "agreement": "The 3 functionals agree on the sign. They span 0.12 eV, or 20% of r²SCAN+rVV10's value.", "log10_of_the_desorption_rate_per_s": {"about": "Only an estimate, which takes the binding energy for the barrier. Its prefactor of 1e16 per second is assumed, and could be off by two or three powers of ten. Each 0.1 eV of error in the energy is about another, and r²SCAN+rVV10 mostly binds too strongly, so the true rate is probably higher, and may lie outside the range. A reaction may come first.", "150 °C": {"r²SCAN+rVV10": 9, "range_over_the_functionals": [9, 10]}, "300 °C": {"r²SCAN+rVV10": 11, "range_over_the_functionals": [11, 12]}}, "in_r²SCAN+rVV10": {"geometry": {"about": "A bond here is a distance within 0.4 Å of the sum of two covalent radii, or 0.3 Å with H.", "binding": "No atom of it is within bonding distance of the surface, and it has no ordinary hydrogen bond.", "pair_that_comes_nearest_to_a_bond_ang": {"adsorbate C to surface H": 2.53}, "height_of_its_lowest_C_over_the_outermost_N_ang": 3.21, "its_most_changed_bonds_free_and_adsorbed_ang": {"Co–C": [[2.065, 2.107], [2.066, 2.106], [2.092, 2.058], [2.091, 2.058]], "C–C": [[1.436, 1.416], [1.436, 1.417], [1.424, 1.441], [1.405, 1.422]]}, "largest_move_in_the_slab_but_for_H_ang": {"Ti": 0.02}, "shortest_distance_to_its_periodic_images_ang": 4.97}, "parts_of_the_energy_eV": {"straining_the_slab": 0.02, "straining_the_adsorbate": 0.0, "between_its_periodic_images_without_the_slab": -0.01, "joining_the_two_in_those_shapes": -0.61}, "rVV10's_term_within_the_whole_eV": -0.46, "bader_charges_e": {"net_on_the_adsorbate's_atoms": 0.0}, "dipole_of_the_free_adsorbate_debye": 0.04, "work_function_clean_and_covered_eV": [2.49, 2.49], "moments_muB": {"free_adsorbate": 1.0, "clean_slab": 0.0, "slab_with_the_adsorbate": 1.0, "of_which_on_the_adsorbate_by_hirshfeld": 1.0}, "structure": {"about": "In Å, from the slab's nearest atom, with z along the outward normal.", "cell_ang": [[10.347, 0.0, 0.0], [-5.174, 8.961, 0.0], [0.0, 0.0, 31.0]], "adsorbate": ["Co 1.35 2.33 3.22", "C 2.82 3.47 2.24", "C 3.18 3.19 3.61", "C 2.24 3.80 4.47", "C 1.22 4.34 3.64", "C 1.61 4.19 2.27", "H 3.35 3.15 1.36", "H 4.06 2.63 3.92", "H 2.23 3.76 5.55", "H 0.32 4.83 3.98", "H 1.04 4.52 1.40", "C 1.47 0.30 3.60", "C 0.46 0.83 4.43", "C -0.49 1.47 3.59", "C -0.13 1.21 2.22", "C 1.09 0.50 2.22", "H 2.37 -0.20 3.93", "H 0.46 0.84 5.51", "H -1.36 2.02 3.91", "H -0.67 1.55 1.34", "H 1.65 0.20 1.35"], "nearest_atoms_of_the_slab": ["H 0.00 0.00 0.00", "H 2.71 4.69 0.01", "H 2.61 1.62 0.02", "H 0.11 3.08 0.02", "H -2.59 1.57 0.02", "H 0.05 6.13 0.02", "H 2.65 -1.45 0.02", "H 5.29 3.10 0.02", "N 0.06 0.11 -1.01", "N 2.66 4.60 -1.00", "N 0.07 3.10 -0.99", "N 2.65 1.61 -0.99", "N -2.52 1.60 -0.99", "N 2.65 -1.38 -0.99", "N 5.24 3.10 -0.99", "N 0.07 6.09 -0.99", "Ti 3.52 3.11 -2.06", "Ti 0.93 4.60 -2.06", "H 0.05 -2.88 0.02", "H 2.66 7.56 0.02", "Ti 0.93 1.60 -2.06", "H -2.53 4.59 0.03", "H 5.24 0.10 0.02", "Ti -1.66 0.12 -2.07", "Ti 0.94 -1.38 -2.07", "Ti -1.66 3.10 -2.05", "Ti 3.52 0.11 -2.05"]}}, "as_the_other_functionals_relaxed_it": {"rev-vdW-DF2": {"lattice_longer_by_percent": 0.1, "distance_from_its_C_to_H_ang": 2.6}, "vdW-DF2": {"lattice_longer_by_percent": 2.5, "distance_from_its_C_to_H_ang": 2.68}}, "orbital_levels_from_the_vacuum_eV": {"about": "An empty level within 1.2 eV of the vacuum is left out.", "r²SCAN+rVV10": {"free_adsorbate": {"highest_filled": -3.04, "lowest_empty": -2.17}}}, "runs_below": "They are those on the slab with its adsorbate, and any that ran out of memory. The references' had like inputs, and are left out with their warnings. The first steps were stopped after six on purpose, which the DFT code can call a failure.", "run_times": ["relaxations with a learned potential, and not DFT (141 atoms): 49 s on one shared H100.", "search for poses with the learned potential PET-MAD-S 1.6.0 and D3, 2 runs (141 atoms): 1,626 to 1,854 s each on 16 vCPUs (AMD EPYC).", "r²SCAN+rVV10 first steps from several poses in the DFT code, 4 runs (141 atoms): 2,258 to 4,644 s each on 8 vCPUs (AMD EPYC, Intel Xeon).", "r²SCAN+rVV10 relaxation, 6 runs (141 atoms): 370 to 4,114 s each on 8 vCPUs (AMD EPYC, Intel Xeon).", "run in the DFT code that needed more memory: 552 s on 16 vCPUs (AMD EPYC).", "r²SCAN+rVV10 single point (141 atoms): 1,319 s on 32 vCPUs (Intel Xeon).", "r²SCAN+rVV10 single point (141 atoms): 680 s on 16 vCPUs (AMD EPYC).", "run in the DFT code that needed more memory, 2 runs: 130 to 398 s each on 8 vCPUs (AMD EPYC, Intel Xeon).", "rev-vdW-DF2 relaxation (141 atoms): 1,141 s on 8 vCPUs (AMD EPYC).", "rev-vdW-DF2 single point (141 atoms): 401 s on 16 vCPUs (Intel Xeon).", "vdW-DF2 relaxation (141 atoms): 2,161 s on 16 vCPUs (Intel Xeon).", "vdW-DF2 single point (141 atoms): 565 s on 16 vCPUs (Intel Xeon)."]}